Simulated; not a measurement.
{"material": "amorphous SiO₂/largely crystalline HfO₂ with an oxide layer of 75% V and 25% La", "family": "dipole layers between amorphous silica and largely crystalline hafnia", "design": {"dopant": "La", "codopant": "V", "share": 75}, "added_cations_1e14_per_cm2": {"La": 1.81, "V": 5.44}, "method": "Learned potentials made this structure. NEP89 quenched the two films, and PET-MAD relaxed them, and then, with every mass set to 25 u, melted the middle of the stack at 5000 K, held it at 3200 K for 4.5 ps, cooled it to 1400 K in 9 ps and then to 100 K, and relaxed it. r²SCAN at 500 eV (PAW, Γ point, dipole correction) then relaxed it for up to 12 steps, towards 0.12 eV/Å. Atoms tagged 0 stayed where the potentials put them, and those tagged 2 moved as one body. The undoped stacks' and crystalline oxides' values were calculated beforehand in the DFT code, with the same PAW files. A threshold shift is the vacuum step of a blank, which is the same stack with a layer of HfO₂, less this stack's.", "check_against_measurements": "This method missed its check: for six elements, differences between mean shifts were 0.32 V off, where 0.25 was allowed and predicting no change gives 0.44. That supports a large change's direction, and not its size. The other quantities are unchecked. No measured shift was compared for V.", "limits": "There is no silicon channel, gate metal or fixed charge, and the layer was put at the interface by hand. The potentials have no explicit long-range electrostatics. PET-MAD's energies favour large dipoles more than r²SCAN's do, so it probably exaggerates differences between layers. The slab's free faces can set its gap. The melt's height is fixed by an assumed volume for each oxide, which the added thickness mostly repeats.", "note": "This is one small glass. Its step scatters from glass to glass by 0.6 to 1.2 V, depending on the layer, so only the mean of many is a prediction. A state's shares are as the DFT code divides it among the atoms, and another division would give other shares.", "zero_of_the_shifts": "The blank only adds HfO₂ to HfO₂, which should shift nothing, yet its vacuum step lies 0.26 ± 0.05 V from that of the stack with no layer, for an unknown cause. So the zero of these shifts is unsure by about that much, and those from the blank were mostly more negative than the measured ones.", "threshold_shift_of_all_cells_V": {"mean": -0.343, "standard_error": 0.073, "cells": 127, "mean_from_the_stack_with_no_layer": -0.077}, "r2SCAN": {"vacuum_step_hafnia_less_silica_eV": -0.929, "slab_gap_eV": 2.531, "highest_filled_state_shares": {"O": 0.95, "Si": 0.0, "Hf": 0.04, "La": 0.0, "V": 0.01}, "lowest_empty_state_shares": {"O": 0.28, "Si": 0.0, "Hf": 0.01, "La": 0.02, "V": 0.68}, "threshold_shift_V": -0.656, "largest_force_left_eV_per_angstrom": 0.793, "dopants": {"La": {"effective_coordination_number": 3.84, "oxygen_bond_angstrom": 2.337, "share_of_its_oxygens_on_Si": 0.11, "share_of_its_oxygens_on_Hf": 0.33}, "V": {"effective_coordination_number": 3.62, "oxygen_bond_angstrom": 1.707, "share_of_its_oxygens_on_Si": 0.05, "share_of_its_oxygens_on_Hf": 0.55}}, "Si_O_Si_bridges": 47, "oxygens_on_one_Si": 2, "O_O_bonds": 0}, "structure_from_the_learned_potentials": {"cell_angstrom": [10.5, 10.5, 30.0], "elements": "O O Si O O O O Si O O O Si O O O Si O Si Si O O O O O O O Si O Si Si O O O Si O O Si O Si O Si O O O O Si O O Si O Si O O O O Si O O Si O O Si Si O O Si Si O Si Si O O O Hf O Hf O Hf Hf Hf Hf Hf O O O O O Hf O O O O O O O Hf O Hf O Hf O Hf O O Hf O Hf O Hf O O O Hf O O O O Hf O O O O O Hf O Hf Hf O O O Hf O Hf O O O O Hf O Hf O O O O O O O La V O V O O La O O O O O O V O V V O O O O V O", "tags": "01110110011110011111010011011001010100000110011000001100011110110000110111122212122222121112121122212221112212111122212212121121121111112222212111111111111111111111111111", "positions_angstrom": [[8.967, 6.445, 8.317], [9.961, 0.097, 12.825], [2.315, 2.867, 11.749], [5.055, 6.761, 9.893], [9.405, 0.626, 8.203], [1.279, 0.287, 15.343], [9.297, 4.952, 10.466], [9.169, 3.607, 6.448], [5.308, 5.463, 5.489], [5.401, 2.907, 13.125], [7.904, 9.043, 12.705], [7.573, 7.596, 12.028], [3.511, 7.741, 11.788], [7.286, 8.563, 8.081], [1.901, 3.538, 7.73], [0.799, 0.39, 11.964], [8.418, 0.13, 10.665], [2.039, 4.368, 9.113], [9.625, 10.363, 9.592], [2.825, 9.452, 9.815], [4.008, 9.13, 7.57], [3.631, 4.714, 9.275], [6.119, 5.39, 7.922], [0.86, 5.498, 8.99], [4.571, 10.189, 11.548], [7.664, 1.337, 12.938], [3.455, 10.267, 8.565], [7.459, 3.86, 11.892], [3.216, 9.277, 11.376], [6.698, 5.622, 6.37], [3.082, 10.198, 5.408], [0.454, 0.355, 10.374], [2.336, 0.606, 7.741], [8.429, 0.021, 12.292], [7.866, 4.524, 6.023], [1.241, 1.867, 12.41], [9.377, 0.523, 6.576], [7.292, 7.122, 6.014], [1.704, 3.716, 6.127], [3.676, 7.601, 5.274], [1.979, 0.696, 6.146], [2.727, 8.486, 14.918], [5.985, 7.446, 12.374], [3.804, 6.419, 7.454], [4.608, 0.813, 9.088], [4.424, 4.213, 13.217], [6.151, 1.789, 10.904], [8.884, 2.026, 6.124], [8.414, 7.812, 8.991], [9.402, 3.874, 8.033], [4.685, 5.792, 8.645], [0.396, 0.261, 5.998], [1.642, 3.618, 10.492], [2.893, 3.765, 12.953], [2.661, 4.949, 5.564], [9.754, 5.168, 8.938], [0.123, 4.007, 5.766], [9.776, 4.075, 13.014], [6.7, 2.501, 12.245], [4.666, 5.28, 12.024], [7.732, 7.6, 10.43], [7.172, 8.71, 6.447], [8.796, 4.8, 11.998], [3.518, 2.011, 11.117], [8.358, 9.813, 6.078], [4.127, 9.036, 5.953], [3.829, 6.07, 5.871], [2.122, 2.226, 5.57], [4.79, 6.782, 11.49], [4.739, 1.079, 10.679], [5.762, 9.239, 5.781], [9.695, 8.783, 9.236], [2.365, 2.206, 19.797], [8.86, 0.325, 20.619], [9.246, 9.875, 18.749], [3.784, 9.413, 23.191], [0.282, 5.532, 24.671], [2.031, 1.577, 24.295], [3.836, 8.426, 19.286], [7.279, 4.169, 23.201], [5.773, 5.982, 20.589], [2.032, 6.829, 24.299], [9.022, 5.58, 22.72], [7.284, 7.977, 24.726], [9.02, 0.329, 22.708], [0.282, 7.975, 24.722], [3.788, 9.902, 21.031], [0.281, 4.166, 23.197], [9.358, 4.196, 18.993], [7.234, 1.092, 17.567], [7.096, 8.927, 17.09], [5.534, 8.299, 22.91], [4.718, 4.905, 14.647], [2.03, 5.578, 22.716], [0.437, 4.33, 21.091], [0.343, 8.393, 19.116], [7.279, 2.724, 24.724], [7.281, 9.415, 23.192], [9.028, 3.053, 22.908], [9.066, 5.341, 20.562], [9.031, 8.299, 22.907], [0.28, 9.414, 23.193], [7.276, 0.282, 24.666], [0.232, 9.547, 20.989], [5.132, 1.005, 17.374], [7.233, 9.572, 21.063], [9.027, 1.579, 24.294], [5.53, 3.053, 22.91], [1.874, 0.475, 20.61], [5.533, 5.581, 22.718], [5.466, 4.765, 19.189], [7.248, 3.892, 15.175], [0.497, 3.15, 19.272], [6.268, 5.833, 16.82], [3.783, 0.279, 24.664], [2.033, 3.05, 22.905], [0.282, 2.722, 24.717], [7.298, 7.127, 17.958], [5.529, 0.33, 22.706], [3.782, 7.974, 24.722], [5.475, 3.001, 16.852], [2.032, 8.3, 22.907], [1.019, 8.758, 17.083], [5.533, 6.828, 24.304], [3.689, 4.737, 17.232], [3.897, 3.584, 19.076], [5.529, 1.575, 24.294], [8.047, 7.125, 15.553], [3.621, 4.4, 21.001], [0.273, 0.282, 24.664], [5.717, 0.454, 20.559], [7.396, 1.556, 20.491], [2.039, 5.836, 20.644], [9.041, 0.138, 15.916], [9.452, 7.26, 17.727], [10.498, 1.547, 20.394], [7.278, 5.532, 24.682], [9.03, 6.83, 24.303], [3.778, 2.722, 24.724], [3.782, 4.166, 23.198], [2.029, 0.327, 22.712], [7.28, 4.584, 21.187], [3.781, 5.532, 24.673], [3.814, 7.007, 20.778], [0.405, 2.113, 17.452], [7.777, 6.685, 19.854], [3.184, 1.724, 17.162], [9.531, 3.032, 14.948], [5.876, 4.374, 15.957], [1.952, 4.677, 18.92], [1.245, 8.994, 15.469], [2.027, 9.671, 19.14], [10.49, 7.944, 14.8], [5.012, 8.241, 15.414], [5.676, 7.52, 19.142], [4.974, 10.326, 15.826], [0.107, 6.836, 20.428], [4.967, 1.928, 19.366], [1.598, 6.131, 16.31], [3.814, 7.532, 17.289], [1.674, 1.706, 16.333], [2.076, 7.164, 18.98], [2.688, 6.088, 17.469], [8.224, 10.276, 17.268], [8.382, 6.302, 12.552], [1.969, 9.812, 12.262], [9.737, 5.17, 15.793], [5.097, 10.012, 18.781], [9.599, 6.822, 15.937], [1.502, 2.915, 15.254]]}, "structure_after_r2SCAN": {"cell_angstrom": [10.5, 10.5, 30.0], "elements": "O O Si O O O O Si O O O Si O O O Si O Si Si O O O O O O O Si O Si Si O O O Si O O Si O Si O Si O O O O Si O O Si O Si O O O O Si O O Si O O Si Si O O Si Si O Si Si O O O Hf O Hf O Hf Hf Hf Hf Hf O O O O O Hf O O O O O O O Hf O Hf O Hf O Hf O O Hf O Hf O Hf O O O Hf O O O O Hf O O O O O Hf O Hf Hf O O O Hf O Hf O O O O Hf O Hf O O O O O O O La V O V O O La O O O O O O V O V V O O O O V O", "tags": "01110110011110011111010011011001010100000110011000001100011110110000110111122212122222121112121122212221112212111122212212121121121111112222212111111111111111111111111111", "positions_angstrom": [[8.967, 6.445, 8.317], [9.982, 0.102, 12.805], [2.347, 2.876, 11.746], [5.047, 6.774, 9.882], [9.405, 0.626, 8.203], [1.361, 0.128, 15.611], [9.302, 4.947, 10.46], [9.169, 3.607, 6.448], [5.308, 5.463, 5.489], [5.463, 2.904, 13.115], [7.977, 8.987, 12.683], [7.579, 7.568, 12.022], [3.518, 7.75, 11.787], [7.286, 8.563, 8.081], [1.901, 3.538, 7.73], [0.816, 0.404, 11.955], [8.434, 0.116, 10.659], [2.039, 4.369, 9.112], [9.64, 10.362, 9.591], [2.833, 9.451, 9.815], [4.008, 9.13, 7.57], [3.633, 4.716, 9.271], [6.119, 5.39, 7.922], [0.86, 5.498, 8.99], [4.592, 10.198, 11.534], [7.58, 1.187, 12.939], [3.455, 10.267, 8.565], [7.641, 3.726, 11.961], [3.231, 9.291, 11.375], [6.698, 5.622, 6.37], [3.082, 10.198, 5.408], [0.474, 0.356, 10.363], [2.336, 0.606, 7.741], [8.454, -0.025, 12.285], [7.866, 4.524, 6.023], [1.273, 1.876, 12.398], [9.377, 0.523, 6.576], [7.292, 7.122, 6.014], [1.704, 3.716, 6.127], [3.676, 7.601, 5.274], [1.979, 0.696, 6.146], [2.697, 8.274, 14.953], [5.986, 7.471, 12.358], [3.804, 6.419, 7.454], [4.608, 0.813, 9.088], [4.485, 4.206, 13.192], [6.173, 1.822, 10.878], [8.884, 2.026, 6.124], [8.414, 7.812, 8.991], [9.402, 3.874, 8.033], [4.685, 5.792, 8.645], [0.396, 0.261, 5.998], [1.659, 3.62, 10.492], [2.941, 3.785, 12.944], [2.661, 4.949, 5.564], [9.754, 5.168, 8.938], [0.123, 4.007, 5.766], [9.984, 4.267, 13.02], [6.761, 2.434, 12.26], [4.724, 5.281, 12.003], [7.735, 7.572, 10.423], [7.172, 8.71, 6.447], [8.873, 4.796, 12.009], [3.549, 2.023, 11.115], [8.358, 9.813, 6.078], [4.127, 9.036, 5.953], [3.829, 6.07, 5.871], [2.122, 2.226, 5.57], [4.796, 6.794, 11.481], [4.767, 1.092, 10.672], [5.762, 9.239, 5.781], [9.7, 8.779, 9.23], [2.277, 2.015, 19.927], [8.714, 0.197, 20.746], [9.108, 9.77, 18.933], [3.62, 9.25, 23.294], [0.119, 5.369, 24.774], [1.867, 1.414, 24.397], [3.636, 8.274, 19.354], [7.116, 4.006, 23.304], [5.502, 5.759, 20.757], [1.868, 6.666, 24.402], [8.858, 5.416, 22.822], [7.12, 7.814, 24.828], [8.856, 0.166, 22.81], [0.118, 7.812, 24.824], [3.6, 9.731, 21.107], [0.118, 4.003, 23.299], [9.262, 4.053, 19.032], [7.254, 0.786, 17.436], [6.672, 8.671, 17.36], [5.371, 8.136, 23.013], [4.841, 4.872, 14.631], [1.867, 5.415, 22.818], [0.284, 4.158, 21.18], [0.138, 8.198, 19.137], [7.116, 2.561, 24.826], [7.118, 9.252, 23.294], [8.864, 2.89, 23.01], [8.867, 5.099, 20.663], [8.867, 8.136, 23.01], [0.117, 9.251, 23.295], [7.112, 0.119, 24.768], [0.101, 9.358, 21.085], [5.151, 0.862, 17.398], [7.066, 9.443, 21.144], [8.864, 1.415, 24.396], [5.366, 2.889, 23.012], [1.718, 0.261, 20.675], [5.369, 5.418, 22.82], [5.387, 4.691, 19.201], [7.516, 3.863, 15.108], [0.408, 3.001, 19.374], [6.341, 5.653, 16.792], [3.619, 0.116, 24.767], [1.87, 2.886, 23.007], [0.118, 2.559, 24.819], [6.978, 6.881, 18.248], [5.365, 0.166, 22.808], [3.618, 7.811, 24.824], [5.617, 2.819, 16.631], [1.868, 8.136, 23.01], [0.696, 8.278, 16.991], [5.37, 6.665, 24.406], [3.66, 4.474, 17.376], [3.828, 3.416, 19.202], [5.366, 1.412, 24.397], [7.799, 7.516, 15.239], [3.607, 4.297, 21.091], [0.11, 0.118, 24.766], [5.562, 0.294, 20.638], [7.25, 1.404, 20.564], [1.839, 5.707, 20.7], [8.988, -0.865, 16.163], [8.959, 7.482, 17.817], [10.372, 1.378, 20.436], [7.115, 5.369, 24.784], [8.867, 6.666, 24.406], [3.615, 2.558, 24.826], [3.618, 4.003, 23.301], [1.865, 0.164, 22.814], [7.087, 4.352, 21.289], [3.618, 5.368, 24.776], [3.526, 6.88, 20.884], [0.43, 2.236, 17.396], [7.603, 6.488, 20.073], [3.216, 1.691, 17.307], [10.022, 3.793, 15.174], [6.073, 4.218, 15.833], [1.858, 4.497, 19.021], [1.245, 8.853, 15.486], [1.812, 9.512, 19.133], [10.444, 8.211, 14.551], [5.057, 8.078, 15.457], [5.481, 7.421, 19.483], [4.851, 10.179, 15.886], [-0.072, 6.633, 20.427], [4.997, 1.839, 19.371], [1.829, 5.778, 16.175], [3.826, 7.304, 17.392], [1.756, 1.646, 16.411], [1.907, 6.978, 18.96], [2.686, 5.852, 17.498], [8.045, 9.799, 17.466], [8.334, 6.251, 12.547], [1.995, 9.834, 12.267], [9.738, 5.911, 15.86], [4.885, 9.914, 18.867], [9.299, 7.522, 15.899], [1.746, 2.77, 15.217]]}, "run_times": ["melt and quench of 2 cells with the learned potential PET-MAD, 64 runs (170 atoms): 3,049 to 9,246 s each on 4 vCPUs (AMD EPYC).", "r²SCAN relaxation, 128 runs (170 atoms): 120 to 1,245 s each on 16 vCPUs (AMD EPYC, Intel Xeon).", "HSE06 single point, 4 runs (170 atoms): 857 to 1,393 s each on 16 vCPUs (AMD EPYC, Intel Xeon)."]}